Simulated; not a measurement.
{"material": "HfW₂ on AlN(000-1)", "family": "contacts to nitride semiconductors", "design": {"semiconductor": "AlN", "face": "(000-1)", "contact": "HfW2"}, "name": "HfW₂ on AlN(000-1)", "semiconductor": "AlN", "semiconductor_face": "(000-1)", "contact": "HfW2", "contact_structure": "relaxed from COD 1538989", "contact_space_group": "Fd-3m", "spin": "none, so any magnetic order is left out", "terminating_element": null, "segregated_element": null, "method": "Periodic cells of alternating semiconductor and contact, each with two interfaces and its own orientation of the contact, which takes the strain. The learned potential PET-MAD chose each cell's endings and arrangement. Our DFT code then relaxed all but the semiconductor's middle in r²SCAN (PAW, 480 eV). A barrier joins r²SCAN's Fermi level to the bulk's HSE06 band edges through the electrostatic potential in that middle, with spin–orbit coupling in the valence edge. It is the named face's, and the interface energy is the mean of that face's and the opposite one's. The interface energy is against the bulk semiconductor and the strained contact, whose strain energy is the learned potential's, at the chemical potentials given, which are in the middle of any range that is left free, and against the pure element for any added atoms. That with no reservoir has each cell at the potentials that favour it least, of those that the two crystals allow. A relaxation has settled once its forces are under 0.12 eV/Å and the next step promises under 0.03 eV, or once they are under 0.35 eV/Å and two steps have gained under 0.03 eV.", "check_against_measurements": {"summary": "This method failed its comparison with measurements on such contacts. Against published electron barriers of 13 contacts on GaN and AlN, it was 1.16 eV off (root mean square), though studies of n-type and p-type layers differ by more than that among themselves. Within one study, the difference between two contacts was 1.00 eV off, which is worse than the 0.42 eV of predicting none. AlGaN₂, BN, most compounds and interface energies are unchecked. That comparison came before the search was made to favour stoichiometric faces, and a rerun of most of its cases was still worse than predicting none. The calculated gaps of GaN and AlN are 3.15 and 5.61 eV, against a measured 3.43 (Liu et al., MRS Proceedings) and 6.02 (Physical Review B 82, 075208, 2010). So these values are this method's, and aren't known to be a real contact's.", "properties": {}}, "notes": ["with one cell, the barrier is that of the arrangement found, and another search could give a different one", "on this polar face the barrier is rough, as the potential's slope in the semiconductor's middle is followed in a straight line to the face", "every interface is clean and at 0 K; the search lets the outer 3 to 4 Å of each crystal mix, which for a reactive metal can take up most or all of the contact, as that may be only 11 Å thick", "the search is short and can miss the lowest arrangement, and the barriers have no image lowering or band bending", "the k-mesh is shifted to leave out the zone's centre, so states at a band's very edge aren't sampled; a negative barrier means that the Fermi level lies in the band, and its size is rough", "VASP supplied the band edges' small steps from the k-mesh to the true extrema, and the spin–orbit shift", "in choosing the cells, any more or less N than a stoichiometric face has was priced at whichever end of the semiconductor's range of chemical potentials favours it least", "the search could add or remove outer atoms, so the element that meets the contact needn't be the one that usually ends this face"], "electron_barrier_eV": 1.11, "hole_barrier_eV": 4.49, "hse06_band_gap_eV": 5.61, "interface_energy_J_per_m2": 1.86, "interface_energy_with_no_reservoir_J_per_m2": 1.98, "values_are": "means over the cells", "cells_without_a_result": 0, "barrier_standard_error_eV": 0.27, "barrier_standard_error_is": "from the 0.27 eV by which such a contact's cells usually scatter", "chemical_potentials_against_the_elements_eV": {"Al": -1.63, "N": -1.63, "Hf": -0.25, "W": -0.12}, "cells": [{"contact_face": "(111)", "contact_strains_percent": [0.3, 0.3], "area_angstrom2": 25.1, "formula": "Al27Hf8N27W13", "electron_barrier_eV": 1.11, "hole_barrier_eV": 4.49, "interface_energy_J_per_m2": 1.86, "rough_electron_barrier_at_the_opposite_face_eV": 3.08, "k_mesh": [6, 6, 1], "largest_force_eV_per_angstrom": 0.061, "relaxation_settled": true, "thickest_mixed_layer_angstrom": 0.0, "contact_atoms": 21, "contact_atoms_over_3.6_angstrom_from_the_semiconductors": 15, "structure_from_the_learned_potential": {"lattice_angstrom": [[4.659, 2.69, 0.0], [-4.659, 2.69, 0.0], [-0.014, -1.8, 37.83]], "species": ["W", "W", "W", "Hf", "W", "Hf", "Al", "Al", "Al", "N", "N", "N", "Al", "Al", "Al", "N", "N", "N", "Al", "Al", "Al", "N", "N", "N", "Al", "Al", "Al", "N", "N", "N", "Al", "Al", "Al", "N", "N", "N", "Al", "Al", "Al", "N", "N", "N", "Al", "Al", "Al", "N", "N", "N", "Al", "Al", "Al", "N", "N", "N", "Al", "Al", "Al", "N", "N", "N", "Hf", "W", "Hf", "W", "W", "W", "Hf", "W", "Hf", "W", "W", "W", "Hf", "W", "Hf"], "cartesian_positions_angstrom": [[-2.314, 2.236, -14.736], [2.35, 2.25, -14.731], [0.006, 0.904, -14.736], [0.01, 3.587, -13.047], [3.108, 3.588, -12.436], [-3.101, 3.585, -12.298], [1.534, 2.781, -10.244], [-0.068, 5.317, -10.243], [-1.463, 2.659, -10.241], [1.554, 0.897, -9.794], [3.107, 3.585, -9.631], [0.001, 3.586, -9.583], [1.552, 0.896, -7.793], [-1.553, 0.897, -7.711], [0.001, 3.586, -7.696], [1.559, 2.672, -7.18], [0.012, 0.012, -7.18], [-1.569, 2.694, -7.18], [-1.561, 2.692, -5.259], [0.008, 0.006, -5.259], [1.556, 2.682, -5.259], [1.554, 0.897, -4.681], [-1.552, 0.895, -4.695], [-0.0, 3.586, -4.7], [1.553, 0.897, -2.781], [-1.553, 0.897, -2.781], [0.0, 3.586, -2.781], [-1.553, 2.69, -2.193], [0.0, 0.0, -2.193], [1.553, 2.69, -2.193], [-1.553, 2.69, -0.294], [0.0, 0.0, -0.294], [1.553, 2.69, -0.294], [1.553, 0.897, 0.294], [-1.553, 0.897, 0.294], [0.0, 3.586, 0.294], [1.553, 0.897, 2.193], [-1.553, 0.897, 2.193], [0.0, 3.586, 2.193], [-1.553, 2.69, 2.781], [0.0, 0.0, 2.781], [1.553, 2.69, 2.781], [-1.553, 2.69, 4.662], [0.001, -0.0, 4.662], [1.554, 2.691, 4.662], [1.552, 0.898, 5.292], [-1.551, 0.896, 5.292], [-0.001, 3.585, 5.292], [1.55, 0.9, 7.159], [-1.55, 0.897, 7.159], [-0.002, 3.584, 7.159], [-1.562, 2.689, 7.803], [1.557, 2.697, 7.804], [0.005, 5.373, 7.805], [-1.602, 2.698, 9.655], [1.585, 2.73, 9.656], [0.019, 5.334, 9.658], [-0.019, 3.548, 10.341], [1.531, 0.932, 10.345], [-1.513, 0.9, 10.344], [-0.003, 1.794, 11.899], [3.104, 1.794, 12.056], [-3.1, 1.791, 12.706], [1.568, 1.785, 14.327], [3.88, 3.135, 14.332], [-0.765, 3.146, 14.333], [-3.099, 1.79, 15.966], [0.007, 1.79, 16.516], [-1.547, 4.48, 17.059], [-3.878, 3.133, 18.713], [0.781, 3.133, 18.713], [-1.548, 1.79, 18.714], [-1.551, 4.48, 20.366], [-3.104, 1.79, 20.899], [0.001, 1.789, 21.461]]}, "structure_relaxed_in_r2scan": {"lattice_angstrom": [[4.659, 2.69, 0.0], [-4.659, 2.69, 0.0], [-0.011, -1.804, 37.879]], "species": ["W", "W", "W", "Hf", "W", "Hf", "Al", "Al", "Al", "N", "N", "N", "Al", "Al", "Al", "N", "N", "N", "Al", "Al", "Al", "N", "N", "N", "Al", "Al", "Al", "N", "N", "N", "Al", "Al", "Al", "N", "N", "N", "Al", "Al", "Al", "N", "N", "N", "Al", "Al", "Al", "N", "N", "N", "Al", "Al", "Al", "N", "N", "N", "Al", "Al", "Al", "N", "N", "N", "Hf", "W", "Hf", "W", "W", "W", "Hf", "W", "Hf", "W", "W", "W", "Hf", "W", "Hf"], "cartesian_positions_angstrom": [[-2.326, 2.237, -14.798], [2.336, 2.248, -14.797], [-0.005, 0.9, -14.797], [0.0, 3.588, -13.171], [3.104, 3.585, -12.509], [-3.104, 3.586, -12.349], [1.532, 2.794, -10.294], [-0.08, 5.311, -10.295], [-1.453, 2.655, -10.294], [1.553, 0.897, -9.794], [3.106, 3.586, -9.62], [-0.0, 3.587, -9.576], [1.552, 0.896, -7.84], [-1.553, 0.897, -7.744], [0.0, 3.586, -7.724], [1.558, 2.671, -7.169], [0.013, 0.013, -7.169], [-1.572, 2.696, -7.169], [-1.563, 2.692, -5.276], [0.007, 0.007, -5.276], [1.556, 2.68, -5.277], [1.553, 0.897, -4.662], [-1.553, 0.897, -4.676], [0.0, 3.586, -4.682], [1.553, 0.897, -2.781], [-1.553, 0.897, -2.781], [0.0, 3.586, -2.781], [-1.553, 2.69, -2.193], [0.0, 0.0, -2.193], [1.553, 2.69, -2.193], [-1.553, 2.69, -0.294], [0.0, 0.0, -0.294], [1.553, 2.69, -0.294], [1.553, 0.897, 0.294], [-1.553, 0.897, 0.294], [0.0, 3.586, 0.294], [1.553, 0.897, 2.193], [-1.553, 0.897, 2.193], [0.0, 3.586, 2.193], [-1.553, 2.69, 2.781], [0.0, 0.0, 2.781], [1.553, 2.69, 2.781], [-1.553, 2.69, 4.675], [0.001, -0.0, 4.675], [1.553, 2.69, 4.675], [1.553, 0.898, 5.274], [-1.551, 0.896, 5.274], [-0.001, 3.585, 5.274], [1.552, 0.903, 7.168], [-1.546, 0.894, 7.167], [-0.005, 3.582, 7.167], [-1.563, 2.684, 7.767], [1.554, 2.703, 7.766], [0.01, 5.372, 7.767], [-1.606, 2.684, 9.657], [1.575, 2.74, 9.657], [0.033, 5.335, 9.658], [-0.038, 3.55, 10.27], [1.543, 0.949, 10.268], [-1.502, 0.88, 10.272], [0.002, 1.79, 11.906], [3.105, 1.796, 12.006], [-3.112, 1.785, 12.852], [1.564, 1.781, 14.346], [3.868, 3.124, 14.347], [-0.782, 3.144, 14.347], [-3.113, 1.787, 15.986], [-0.006, 1.786, 16.544], [-1.559, 4.476, 17.069], [-3.889, 3.131, 18.722], [0.77, 3.13, 18.721], [-1.558, 1.786, 18.718], [-1.56, 4.476, 20.352], [-3.113, 1.785, 20.892], [-0.009, 1.784, 21.464]]}}], "notes_on_the_results": {"notes": ["the search could add or remove atoms at the chemical potentials given, as if from a reservoir, and the interface energy includes what that gained; had the two crystals been their only source, with pure elements left over, the same cells would give 1.98 J/m², or less if those elements reacted in turn"]}, "run_times": ["structure search with the learned potential PET-MAD (75 atoms): 265 s on 16 vCPUs (AMD EPYC).", "r²SCAN relaxation in our DFT code (75 atoms): 134 s on 16 vCPUs (Intel Xeon).", "r²SCAN single point in our DFT code (75 atoms): 312 s on 16 vCPUs (Intel Xeon)."]}